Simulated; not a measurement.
{"formula": "HfTi2Te", "space_group": "Pnma", "property": "plasma frequency and Fermi velocity", "method": {"name": "r²SCAN", "program": "The DFT code and BoltzTraP2 26.3.1", "known_error": "In our tests on 28 metals, its plasma frequencies missed the measured ones by 13% in the median and were mostly too high, most of all in the magnets Fe and FeSn, at 1.7 and 2.6 times the measured."}, "notes": ["BoltzTraP2 interpolated the bands from 791 irreducible k-points. The sums over the Fermi surface are at 300 K, without spin–orbit coupling. The plasma frequency is Drude's, unscreened. All electrons are taken to have one mean free path λ, which isn't calculated. Correlations that make electrons heavier are left out.", "These are the figures of the magnetic order that is given, and can change much with that order."], "caution": "The crystal's structure or ground state is in some doubt; see the notes after the results.", "values": {"plasma_frequency_eV": 2.11, "rms_fermi_velocity_1e5_m_per_s": 2.03, "resistivity_times_mean_free_path_1e-16_ohm_m2": 24.3, "lowest_plasma_frequency_eV": 2.0, "highest_plasma_frequency_eV": 2.2, "resistivity_times_mean_free_path_along_best_axis_1e-16_ohm_m2": 22.4, "resistivity_times_mean_free_path_along_worst_axis_1e-16_ohm_m2": 26.6, "spin_polarisation_of_current_percent": 4}, "structure": {"cell": {"a": 7.066, "b": 3.79, "c": 11.734}, "sites": [["Hf", "4c", 0.2376, 0.25, 0.1776], ["Ti", "4c", 0.3255, 0.25, 0.4881], ["Ti", "4c", 0.4604, 0.25, 0.9157], ["Te", "4c", 0.0759, 0.25, 0.8247]], "relaxed_in": "r²SCAN", "starting_structure": "a calculated one from the Alexandria database"}, "ground_state": {"method": "r²SCAN", "program": "dft", "energy_above_hull_meV_per_atom": 40, "magnetic_order": "ferrimagnetic", "kind_of_order_is_decided_in_this_method": false}, "notes_on_the_results": {"notes": ["The plasma frequency is 2.20 eV along a, 2.12 along b and 2.00 along c, with a root mean square of 2.11.", "The resistivity times λ is 22.4 × 10⁻¹⁶ Ω m² along a, 24.2 along b and 26.6 along c, with a harmonic mean of 24.3.", "The mean plasma frequency is 1.52 eV for the majority spin and 1.46 eV for the minority spin, which add in squares. In these sums the two spins have 0.41 and 0.40 states per eV and atom, with root-mean-square velocities of 2.07 and 2.00 × 10⁵ m/s. With one relaxation time, the current's spin polarisation is 4%, in favour of the majority spin.", "The remaining notes are on the crystal's structure and ground state.", "DFT often gives a metal weak moments that the real one lacks, so this one's may not be real."]}, "run_times": {"this_property": ["r²SCAN single point with band energies, 8 runs (16 atoms, 270 k-points, spin-polarised): from 65 s (bands at 395 k-points) to 4.7 min (bands at 320 k-points) on 16 vCPUs, summing to 21 min.", "BoltzTraP2, band interpolation and Boltzmann transport, 4 runs (16 atoms, 20 bands): from 3 s (132 irreducible k-points) to 9 s (791 irreducible k-points) on 4 vCPUs (AMD EPYC), summing to 20 s.", "Together these used 5.6 vCPU-hours."]}}